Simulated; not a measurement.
{"formula": "AgMg2GaTe4", "space_group": "I-42m", "property": "point defect", "of": {"defect": "Ni on Mg's site"}, "method": {"name": "HSE06 supercell at one k-point, with the atoms held where r²SCAN+rVV10 left them after a search in PBEsol, and corrected for its size", "program": "VASP 6.6.1, with our DFT code for the band gap and the permittivities, and pydefect 0.10.1 for the correction", "known_error": "Twelve levels of V to Ni in five semiconductors, none an oxide or halide, lay 0.2 eV too near the valence band on average and up to 0.75."}, "notes": ["Charges from +4 to −2 were calculated, in a supercell of 48 atoms whose images lie 11.9 Å apart. There, at one mean-value k-point, away from Γ, VASP relaxed 31 defect structures with PBEsol, and then, with r²SCAN+rVV10, the best at each charge that the defect held. A relaxation stops, often at its first step in the second functional, once it is predicted to gain under 4 meV more in the first or 8 meV in the second, and that gain is counted. One that runs out of steps may have up to 50 meV left. The size correction (after Kumagai and Oba) uses a static permittivity of 8.9.", "Where Ni has a partly filled d or f shell, its levels are less sure, since its structures and spins come from semilocal functionals, and a hybrid too can misplace such a shell.", "An electron that might trap itself beside it wasn't sought. Only the nearest neighbours are listed, so longer bonds may be left out.", "The remaining notes are on the crystal's structure and ground state.", "r²SCAN+rVV10 puts Cu's and Ag's filled d levels too high, so such a compound's gap is typically 0.6 to 1.1 eV too narrow, and can close.", "With spin–orbit coupling a gap in r²SCAN+rVV10 is usually too narrow, so it needn't be nearer the real one than the gap without."], "structure": {"cell": {"a": 6.403, "c": 12.398}, "sites": [["Ag", "2a", 0, 0, 0], ["Mg", "4d", 0, 0.5, 0.25], ["Ga", "2b", 0, 0, 0.5], ["Te", "8i", 0.2383, 0.2383, 0.3792]], "relaxed_in": "r²SCAN+rVV10", "starting_structure": "a calculated one from the Alexandria database"}, "values": {"host_band_gap_eV": 2.18, "stable_charges": [0, -1], "transition_levels": [{"charges": "0/-1", "above_valence_band_eV": 1.22, "below_conduction_band_eV": 0.95}]}, "ground_state": {"method": "r²SCAN+rVV10", "program": "our DFT code", "energy_above_hull_meV_per_atom": 15, "magnetic_order": "none"}, "notes_on_the_results": {"notes": ["VASP then ran HSE06 on five of the defect's structures and on the perfect cell, with the atoms held. Those are the states that were stable in r²SCAN or might become so, with any other spin that lay lowest in PBEsol but that neither of the two could hold, and the hybrid hasn't tested any other charge. The valence-band top is the perfect cell's highest level, moved by r²SCAN's step from its k-point to the true top, and the gap of 2.2 eV is HSE06's by our DFT code. These values leave out spin–orbit coupling, which narrows the ground state's gap by 0.20 eV.", "As the Fermi level rises through the gap, the defect's charge goes from 0 to −1. (0/−1) lies 1.22 eV above the valence-band top and 0.95 eV below the conduction-band bottom. No positive state was found to be stable in the gap (though the crossing (+1/0) lies only 0.18 eV inside the valence band).", "Counting from the valence-band top, the study from r²SCAN+rVV10's energies, in the same gap, has (+1/0) at 0.23 eV; (0/−1) at 1.33 eV.", "At a charge of 0, with two unpaired electrons and 84% of the atoms' spin on one Ni, it has 4 Te at 2.57 to 2.59 Å, where Mg had 4 Te at 2.78 Å. At a charge of −1, with one unpaired electron and 96% of the atoms' spin on one Ni, it has 4 Te at 2.54 to 2.58 Å, where Mg had 4 Te at 2.78 Å.", "In HSE06 some of the charge is in a band at a charge of +4, so that state is left out."]}, "run_times": {"this_property": ["Our DFT code, r²SCAN single point, 2 runs (8 atoms): 10 s (36 k-points) and 12 s (147 k-points) on 4 vCPUs (AMD EPYC).", "Our DFT code, r²SCAN single point with band energies, 3 runs (8 atoms): from 8 s (36 k-points, bands at 3 k-points) to 14 s (36 k-points, bands at 39 k-points) on 4 vCPUs (AMD EPYC), summing to 35 s.", "Our DFT code, HSE06 single point with band energies (8 atoms, 75 k-points, bands at 2 k-points): 93 s on 16 vCPUs (AMD EPYC).", "Our DFT code, r²SCAN DFPT Γ-point phonons, permittivity and Born charges with their ground state (8 atoms, 75 k-points, 7×7×7 k-mesh for the density and further k-points of its own for the field's response): 78 s on 16 vCPUs (AMD EPYC).", "pydefect, finite-size charge corrections, 38 runs: 2 to 3 s each on 4 vCPUs, summing to 83 s.", "Its runs, timed or not, include those on the perfect crystal, and the semilocal search for the defect's structures."]}}